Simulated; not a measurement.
{"kind": "the pinning of a ferroelectric domain wall by a point defect", "material": "AlN", "phase": "wurtzite (P6₃mc), whose non-polar parent has flat hexagonal layers. That phase is assumed, and needn't be the stable one, nor switch in practice", "condition": "a bulk crystal strained across its polar axis, by +4% in both directions, with c relaxed, as in a film", "wall": "180° wall on (21-30), an IDB* with a kink every 2½ cells, whose step moves those kinks", "defect": "C in place of N, with a charge of −1", "site": "at (0.667, 0.333, 0) of the non-polar parent's cell", "method": "Plane-wave PAW DFT at 0 K, with no applied field and no zero-point energy, in our DFT code, whose builds are named with the runs below. The main method is r²SCAN+rVV10, on whose forces the structures were relaxed. The periodic cell has 216 sites and two walls, and is 29 Å long. Its vectors are held at the clean cell's, midway through a step. The defect repeats every 8.5 Å along the wall, one to 83 Å², and every energy is for that area. A uniform background balances its charge, with no correction. Its images make a charged sheet, whose field can attract a wall that is more polarisable than a domain. One wall was put at 8 places, 1.1 Å apart. At each, the defect began on its own site, wherever the switching had carried that, and its diffusion wasn't searched. Deep in a domain the defect lies 8.8 Å or more from either wall. Each time DFT relaxed it, the learned potential PET-MAD then relaxed 11 shaken copies, and DFT tried the lowest other forms that it found, and those from the wall's other places, if any. A wall's stated distance leaves out any slide or lean of under a fifth of a step. At its lowest place, the host's moves and any empty site count from a clean cell whose wall lies only about there, which can shift them by 0.1 Å or more. A climbing elastic band joins each place to the next. It began on the clean wall's path, and on another too where PET-MAD found a lower one from other orders of the moving rows. The values in r²SCAN, PBEsol, LDA and HSE06 are single points on the main method's structures, stretched to each one's own lattice, which tend to agree better than separate relaxations would. Our DFT code's energies are on a shifted 2×2×1 k-mesh, at a cutoff of 540 eV (510 in HSE06). Its search for lower electronic states was on for each of those points, which were closed shells, without spin.", "numerical_checks": "For 55 cases in AlN, GaN and ZnO, a cell of 1.5 or 2 times the area, with longer columns, changed 54 bindings by 0.012 eV on average (7% of their mean size, and 0.15 eV at most, though some under 0.04 eV rose by half or more), and one by 0.22 eV, or 46% (GaN's N vacancy with a charge of +3, which took another form in the wider cell). But the barrier through the defect, less the clean wall's, fell in 46 of the 47 that have one, on average by about 100% of its mean size, and in nine enough to change its sign. For three defects in PbTiO₃, at 2.25 times the area, those two changes were 27% and 87%. For six at HfO₂'s Pbca wall, at twice the area, they were 7% and 104%, and for a charged vacancy the second changed sign. At another of HfO₂'s (010) walls three bindings fell by 8 to 38%, most for a charged vacancy that had held the wall partway through a step. So barriers, and such bindings, hold only for the cell that is named. Other walls of fluorites, and the niobates, hadn't been compared so. In 16 cases VASP's bindings on the same structures differed by 4% on average. Three times as many shaken copies changed none of 15 defects in AlN, HfO₂ and PbTiO₃ by over 1 meV, but shakes can miss a lower form altogether. Only fluorites can have had such starts, and the method says if they did. ", "series": ["The 180° wall on (21-30), an IDB* with a kink every 2½ cells, whose step moves those kinks, in AlN, a bulk crystal strained across its polar axis, by +4% in both directions, with c relaxed, as in a film, with a defect at (0.667, 0.333, 0) of the non-polar parent's cell, in a supercell of 216 sites, changing the defect", "The 180° wall on (21-30), an IDB* with a kink every 2½ cells, whose step moves those kinks, in AlN, with C in place of N, with a charge of −1, at (0.667, 0.333, 0) of the non-polar parent's cell, changing the biaxial strain"], "lab_check": "No measured barrier or binding energy was found, nor any directly measured wall energy, so those are unchecked. The main method met five of six marks on walls' structure and gap, which were set beforehand. At GaN's (10-10) wall one domain's Ga layers lie 7.5 pm along c from the other's N layers, against a measured 8 ± 1 (7% less), and the wall expands by 4.7 pm, against 0 ± 4, which is the miss (1.7% of the planes' spacing; Labat et al., doi:10.1021/acsnano.5b03857). That plane is lower than (11-20), as is seen. The gap there is unchanged within 0.4%, where luminescence suggests a fall of 0.55% (arXiv:1607.04036). That met its mark only barely, so small changes of a gap shouldn't be trusted. In GaN with 31% Sc, the steps between facing columns are 2% larger for the metals, and 15% smaller for N, than those imaged in a film that its authors modelled at that share (arXiv:2312.08645).", "frame": "The wall lies in the xy plane, with the domain A above it and B below, and a step moves it upwards, so that B grows. From the non-polar parent, A's cations are shifted against its anions towards +x, and B's towards −x, and at a 90° wall both towards +z as well. A row is a line of atoms along x.", "meanings": "The binding energy is how far the lowest of the wall's places lies below the defect deep in the domain that it prefers. It's about zero or negative for a defect that repels the wall. The highest climb is the largest rise from any place to a later one as the wall passes, where steps beyond those calculated are taken to have the clean barrier.", "binding_energy_eV": {"r²SCAN+rVV10": 0.057, "r²SCAN": 0.05, "PBEsol": 0.062, "LDA": 0.067, "HSE06": 0.051}, "energy_deep_in_B_less_that_deep_in_A_eV": {"r²SCAN+rVV10": 0.0, "r²SCAN": 0.0, "PBEsol": 0.0, "LDA": 0.0, "HSE06": 0.0}, "clean_wall's_barrier_eV": {"r²SCAN+rVV10": 0.665, "r²SCAN": 0.678, "PBEsol": 0.581, "LDA": 0.598, "HSE06": 0.654}, "barrier_of_the_step_through_the_defect_upwards_and_downwards_eV": {"r²SCAN+rVV10": [0.508, 0.506], "r²SCAN": [0.523, 0.521], "PBEsol": [0.434, 0.433], "LDA": [0.448, 0.446], "HSE06": [0.501, 0.499]}, "highest_climb_to_pass_the_defect_upwards_and_downwards_eV": {"r²SCAN+rVV10": [0.74, 0.728], "r²SCAN": [0.746, 0.734], "PBEsol": [0.659, 0.649], "LDA": [0.681, 0.671], "HSE06": [0.723, 0.712]}, "agreement": "The methods agree on the sign of the defect's binding energy to the wall, and span 25% of the largest value. The methods agree on the sign of the barrier of the step through the defect, as the mean of its two directions, less the clean wall's, and span 7% of the largest value. The methods agree on the sign of the highest climb to pass the defect, in the harder direction, less the clean wall's barrier, and span 18% of the largest value.", "as_the_wall_passes": {"states": ["defect deep in A", "wall 3.9 Å below the defect", "top of band 1", "wall 2.8 Å below the defect", "top of band 2", "wall 1.8 Å below the defect", "top of band 3", "wall 0.7 Å below the defect", "top of band 4", "wall 0.4 Å above the defect", "top of band 5", "wall 1.4 Å above the defect", "top of band 6", "wall 2.5 Å above the defect", "top of band 7", "wall 3.5 Å above the defect", "defect deep in B"], "energies_eV": {"r²SCAN+rVV10": [0.0, 0.004, 0.671, -0.011, 0.669, -0.015, 0.638, -0.057, 0.451, -0.055, 0.627, -0.045, 0.629, -0.004, 0.683, 0.012, 0.0], "r²SCAN": [0.0, 0.003, 0.684, -0.011, 0.682, -0.015, 0.652, -0.05, 0.473, -0.047, 0.648, -0.038, 0.649, -0.003, 0.696, 0.012, 0.0], "PBEsol": [0.0, 0.005, 0.587, -0.009, 0.586, -0.014, 0.554, -0.062, 0.373, -0.06, 0.536, -0.05, 0.539, -0.004, 0.597, 0.011, 0.0], "LDA": [0.0, 0.005, 0.604, -0.01, 0.602, -0.015, 0.569, -0.067, 0.381, -0.065, 0.549, -0.055, 0.552, -0.005, 0.615, 0.011, 0.0], "HSE06": [0.0, 0.004, 0.661, -0.01, 0.66, -0.014, 0.63, -0.051, 0.45, -0.049, 0.622, -0.04, 0.624, -0.004, 0.672, 0.011, 0.0]}}, "in_r²SCAN+rVV10": {"clean_wall_energy_mJ_per_m2": 236, "single_domain": {"lattice_Å": {"a": 3.228, "c": 4.846}, "tensile_stress_GPa": {"a": 16.4, "c": 0.0}, "change_of_polarisation_as_the_wall_passes_by_Berry_phases_µC_per_cm2": 232.2}, "deep_in_A": {"C in place of N": {"distances_to_the_nearest_counter_ions_Å": [1.93, 1.93, 1.93, 1.94, 2.75], "Bader_charge": -3.09}, "furthest_move_of_a_host_atom": "Al, by 0.12 Å"}, "deep_in_B": {"C in place of N": {"distances_to_the_nearest_counter_ions_Å": [1.93, 1.93, 1.93, 1.94, 2.75], "Bader_charge": -3.09}, "furthest_move_of_a_host_atom": "Al, by 0.12 Å"}, "at_the_lowest_of_the_wall's_places": {"C in place of N": {"distances_to_the_nearest_counter_ions_Å": [1.92, 1.93, 1.95, 1.99, 2.56], "Bader_charge": -3.11}, "furthest_move_of_a_host_atom": "Al, by 0.20 Å"}}, "from_the_last_filled_level_to_the_first_empty_one_on_the_k-mesh_deep_in_A_deep_in_B_and_at_the_lowest_place_eV": {"about": "The charged sheet bends the bands across this cell, which can narrow these by 1 eV or more, and in a squat cell its images can widen them. So they're neither the crystal's gap nor a lone defect's level.", "r²SCAN+rVV10": [3.68, 3.68, 3.66], "HSE06": [4.36, 4.36, 4.34], "with_the_walls_and_no_defect": {"r²SCAN+rVV10": 4.87, "HSE06": 5.62}}, "structure_in_r²SCAN+rVV10": {"about": "The atoms within 3.9 Å of the defect at the lowest of the wall's places, in Å from it.", "atoms": ["C 0.000 0.000 0.000", "Al 0.368 -1.858 -0.339", "Al 0.379 0.616 1.793", "Al -0.234 1.252 -1.472", "Al -1.988 -0.038 0.023", "Al 2.556 -0.018 0.005", "N -2.192 1.237 -1.475", "N 2.288 0.625 1.840", "N 2.317 -1.909 -0.363", "N -2.611 0.604 1.770", "N -2.617 -1.834 -0.330", "N -0.167 -3.083 1.069", "N -0.169 2.450 2.158", "N -0.166 -0.615 3.219", "N 0.235 3.083 -1.124", "N 2.652 1.248 -1.496", "N 0.251 -2.467 -2.200", "N 0.245 0.617 -3.256", "Al 0.331 3.645 0.733", "Al 0.350 -2.434 2.815", "Al -0.272 -1.218 -3.542", "Al -2.069 2.425 2.109", "Al -2.069 -0.608 3.166", "Al -2.068 -3.058 1.042", "Al 2.159 3.040 -1.121"]}, "run_times": ["r²SCAN+rVV10 relaxation of the unit cell in our DFT code, with starts or steps proposed by the learned potential PET-MAD, and its Berry phases, 2 runs (4 atoms): 26 to 50 s each on 8 vCPUs (AMD EPYC).", "r²SCAN+rVV10 relaxations and elastic bands of a clean wall in our DFT code, with starts or steps proposed by the learned potential PET-MAD (108 atoms): 762 s on 8 vCPUs (AMD EPYC).", "r²SCAN+rVV10 single points in our DFT code, with a search for lower electronic states (108 atoms): 97 s on 8 vCPUs (AMD EPYC).", "r²SCAN+rVV10 relaxations and elastic bands of the clean wall in the defect's cell, in our DFT code, with starts or steps proposed by the learned potential PET-MAD (216 atoms): 2,131 s on 16 vCPUs (AMD EPYC).", "r²SCAN+rVV10 relaxations of the defect with the wall at one place, in our DFT code, with starts or steps proposed by the learned potential PET-MAD, 10 runs (216 atoms): 98 to 637 s each on 16 vCPUs (AMD EPYC, Intel Xeon).", "r²SCAN+rVV10 relaxations in our DFT code, where the defect's forms at the wall's places differed, from each other's: 6 s on 16 vCPUs (AMD EPYC).", "r²SCAN+rVV10 elastic bands of one step of the wall, in our DFT code, with starts or steps proposed by the learned potential PET-MAD, 7 runs (216 atoms): 502 to 2,123 s each on 16 vCPUs (AMD EPYC, Intel Xeon).", "r²SCAN+rVV10 single points in our DFT code, with a search for lower electronic states, 2 runs (216 atoms): 390 to 678 s each on 16 vCPUs (AMD EPYC, Intel Xeon).", "r²SCAN relaxation of the unit cell in our DFT code, with starts or steps proposed by the learned potential PET-MAD, and its Berry phases, 2 runs (4 atoms): 22 to 28 s each on 8 vCPUs (AMD EPYC).", "r²SCAN single points in our DFT code, with a search for lower electronic states, 2 runs (216 atoms): 291 to 1,250 s each on 16 vCPUs (AMD EPYC, Intel Xeon).", "PBEsol relaxation of the unit cell in our DFT code, with starts or steps proposed by the learned potential PET-MAD, and its Berry phases, 2 runs (4 atoms): 20 to 32 s each on 8 vCPUs (AMD EPYC).", "PBEsol single points in our DFT code, with a search for lower electronic states, 2 runs (216 atoms): 179 to 1,095 s each on 16 vCPUs (AMD EPYC, Intel Xeon).", "LDA relaxation of the unit cell in our DFT code, with starts or steps proposed by the learned potential PET-MAD, and its Berry phases, 2 runs (4 atoms): 17 to 19 s each on 8 vCPUs (AMD EPYC).", "LDA single points in our DFT code, with a search for lower electronic states, 2 runs (216 atoms): 158 to 404 s each on 16 vCPUs (AMD EPYC, Intel Xeon).", "HSE06 relaxation of the unit cell in our DFT code, with starts or steps proposed by the learned potential PET-MAD, 2 runs (4 atoms): 19 to 23 s each on 8 vCPUs (AMD EPYC).", "HSE06 single points in our DFT code, with a search for lower electronic states (216 atoms): 3,358 s on 16 vCPUs (AMD EPYC).", "HSE06 single points in our DFT code, with a search for lower electronic states (216 atoms): 190 s on one H100."]}